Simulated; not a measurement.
{"formula": "YSc3C2Se2", "space_group": "P3m1", "property": "relaxed structure and formation energy", "method": {"name": "r²SCAN", "program": "dft", "known_error": "On compounds other than oxides and halides in our tests, it missed measured formation enthalpies by 0.06 eV per atom and volumes by 1.6% on average. Its competing phases and elements may have used any of our builds. Put on one zero, their energies agreed within 0.13 meV per atom in nine of ten, but about one magnetic run in fifty ended in another state."}, "notes": ["A learned potential took the relaxation's first steps, and DFT finished it. No distortion of lower symmetry was looked for, except any that an order of spins or orbitals brings, so the crystal may be unstable against one.", "The hull is built from a list of measured and predicted phases of these elements, in the same method. Most of those were relaxed by a learned potential and then loosely by DFT, which in a few left the potential's cell as it was.", "In our tests the cohesive energies of 22 transition metals missed by 0.4 eV per atom on average, and a compound carries its elements' errors in proportion.", "A label such as Sc1 counts that element's sites, in the structure's order.", "Our list of phases has no other structure of this formula, so none was compared."], "caution": "Some of these results are doubtful; see the notes after them.", "structure": {"cell": {"a": 3.576, "c": 12.533}, "sites": [["Y", "1a", 0, 0, 0], ["Sc", "1a", 0, 0, 0.3099], ["Sc", "1b", "1/3", "2/3", 0.5009], ["Sc", "1b", "1/3", "2/3", 0.7957], ["C", "1c", "2/3", "1/3", 0.4058], ["C", "1c", "2/3", "1/3", 0.8923], ["Se", "1a", 0, 0, 0.6487], ["Se", "1b", "1/3", "2/3", 0.1636]], "relaxed_in": "r²SCAN", "before_relaxation": {"source": "a calculated one from the Open Quantum Materials Database", "space_group": "P3m1", "cell": {"a": 3.575, "c": 12.58}, "sites": [["Y", "1a", 0, 0, 0], ["Sc", "1a", 0, 0, 0.3095], ["Sc", "1b", "1/3", "2/3", 0.5], ["Sc", "1b", "1/3", "2/3", 0.7957], ["C", "1c", "2/3", "1/3", 0.405], ["C", "1c", "2/3", "1/3", 0.892], ["Se", "1a", 0, 0, 0.6478], ["Se", "1b", "1/3", "2/3", 0.1635]]}}, "values": {"formation_energy_eV_per_atom": -1.365, "energy_above_hull_meV_per_atom": 28, "cohesive_energy_eV_per_atom": 5.93, "band_gap_eV": 0.0, "states_at_fermi_level_per_eV_per_atom": 0.03, "unenhanced_sommerfeld_coefficient_mJ_per_K2_per_mol_of_atoms": 0.08, "density_g_per_cm3": 4.86, "volume_Å3_per_atom": 17.35, "magnetic_order": "none", "dimensions_of_bonding": 3, "is_polar": true, "nearest_neighbours_Å": {"Sc–C": 2.38, "Y–C": 2.47, "Sc–Se": 2.76}, "neighbours": {"Y": "3 C at 2.47 Å, 3 Se at 2.91 Å, 3 Sc at 3.29 Å and 6 Y at 3.58 Å [YC₃Se₃ octahedron, angles 76 to 95°]", "Sc1": "3 C at 2.39 Å, 3 Se at 2.76 Å and 9 Sc (3 at 3.16 and 6 at 3.58 Å) [ScC₃Se₃ octahedron, angles 81 to 97°]", "Sc2": "3 C at 2.38 Å, 3 Se at 2.77 Å and 10 Sc (3 at 3.16, 6 at 3.58 and 1 at 3.69 Å) [ScC₃Se₃ octahedron, angles 80 to 97°]", "Sc3": "3 C at 2.39 Å, 3 Se at 2.77 Å, 3 Y at 3.29 Å and 7 Sc (6 at 3.58 and 1 at 3.69 Å) [ScC₃Se₃ octahedron, angles 80 to 97°]", "C1": "6 Sc (3 at 2.38 and 3 at 2.39 Å)", "C2": "3 Sc at 2.39 Å and 3 Y at 2.47 Å", "Se1": "6 Sc at 2.77 Å", "Se2": "3 Sc at 2.76 Å and 3 Y at 2.91 Å"}, "lowest_mixture_of_other_formulas": [{"formula": "Sc2CSe", "space_group": "P6_3/mmc", "share_of_atoms": 0.75, "formation_energy_eV_per_atom": -1.387, "structure_is_from": "OQMD"}, {"formula": "Y2CSe", "space_group": "R-3m", "share_of_atoms": 0.25, "formation_energy_eV_per_atom": -1.41, "structure_is_from": "Alexandria"}], "energy_above_that_mixture_meV_per_atom": 28}, "notes_on_the_results": {"notes": ["The states at the Fermi level are averaged over about 0.1 eV. Its bands overlap so little that this average may be what gives it most of them, so they and the Sommerfeld coefficient are only rough.", "Through its 3 C and 3 Se, Y shares a face with 1 Sc, edges with 6 Y and 3 Sc, and corners with 9 Sc. Through its 3 C and 3 Se, Sc1 shares a face with 1 Y, edges with 9 Sc, and corners with 6 Y and 3 Sc (Sc–C–Sc 180°). Through its 3 C and 3 Se, Sc2 shares a face with 1 Sc, edges with 9 Sc, and corners with 9 Sc (Sc–C/Se–Sc 136 to 180°). Through its 3 C and 3 Se, Sc3 shares a face with 1 Sc, edges with 3 Y and 6 Sc, and corners with 3 Y and 6 Sc (Sc–Se–Sc 136°).", "The formation energy is relative to hcp Y (ferromagnetic in r²SCAN, unlike the real metal; the moments lower that metal by about 40 meV per Y atom), hcp Sc (ferromagnetic in r²SCAN, unlike the real metal; the moments lower that metal by about 40 meV per Sc atom), graphite and trigonal Se.", "No lower state came from starting with parallel spins.", "It has no gap, as the valence and conduction bands overlap, by at least 0.13 eV.", "Its bands, in r²SCAN, touch or overlap only slightly, and that functional can close a real gap."]}, "run_times": {"relaxation_and_ground_state": ["The learned potential PET-MAD, first guess at the structure, which DFT may not use (8 atoms): 16 s on 4 vCPUs (AMD EPYC).", "r²SCAN single point, 5 runs (8 atoms): from 9 s (300 k-points, light settings) to 20 s (784 k-points) on 4 vCPUs (AMD EPYC), summing to 69 s.", "r²SCAN relaxation (8 atoms, 324 k-points, 6 steps): 11 s on 16 vCPUs (AMD EPYC).", "r²SCAN single point with band energies, 2 runs (8 atoms, 450 k-points): 12 s (bands at 182 k-points) and 18 s (bands at 576 k-points) on 16 vCPUs (AMD EPYC).", "r²SCAN single point with band energies (8 atoms, 450 k-points, bands at 21 k-points): 14 s on 4 vCPUs (AMD EPYC).", "Together these used 18 vCPU-minutes."]}}